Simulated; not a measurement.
{"formula": "KVPS5", "space_group": "C2/m", "property": "band gap", "method": {"name": "HSE06, without phonons or spin–orbit coupling", "program": "dft", "known_error": "In our tests on 44 magnetic insulators of 3d metals, HSE06 missed the measured gap, mostly an edge of absorption, by 0.7 eV on average, and was usually too wide."}, "notes": ["The least direct gap is taken within one spin.", "HSE06 can open a false gap in a magnetic chalcogenide, pnictide or intermetallic compound of V, Cr, Fe, Co or Ni that is really a metal, or make a real gap far too wide: in one of our tests three times the measured one.", "Coordinates of k are in the reciprocal axes of the conventional cell.", "The remaining notes are on the crystal's structure and ground state.", "r²SCAN+rVV10 can choose the wrong magnetic order, or give one to a crystal that really has none."], "caution": "The crystal's structure or ground state is in some doubt; see the notes after the results.", "structure": {"cell": {"a": 17.452, "b": 6.872, "c": 6.353, "beta": 98.47}, "sites": [["K", "4i", 0.2339, 0, 0.235], ["V", "4g", 0, 0.2116, 0], ["P", "4i", 0.3666, 0, 0.7901], ["S", "4i", 0.0627, 0, 0.8228], ["S", "4i", 0.2512, 0, 0.7432], ["S", "4i", 0.4176, 0, 0.106], ["S", "8j", 0.0851, 0.2603, 0.3295]], "relaxed_in": "r²SCAN+rVV10", "starting_structure": "a guess, made by putting other elements into another crystal's structure, and relaxing or resizing it with learned potentials"}, "values": {"band_gap_eV": 1.37, "gap_type": "indirect", "valence_top_at": "zone-boundary point k = (0, 0, 0.5)", "conduction_bottom_at": "zone-boundary point k = (1, 0, 0)", "least_direct_gap_eV": 1.49, "least_direct_gap_at": "zone-boundary point k = (1, 0, 0)"}, "ground_state": {"method": "r²SCAN+rVV10", "program": "dft", "energy_above_hull_meV_per_atom": 0, "band_gap_eV": 0.19, "magnetic_order": "ferromagnetic", "kind_of_order_is_decided_in_this_method": false}, "notes_on_the_results": {"notes": ["Both edges belong to the majority spin.", "The remaining notes are on the crystal's structure and ground state.", "The magnetic order is undecided, since the lowest states are too close to rank with confidence.", "Calculated moments can open a gap as narrow as this crystal's in one that is really a metal, as r²SCAN's do in TaSe₂, though a real gap may also be wider."]}, "run_times": {"this_property": ["HSE06 single point with band energies (16 atoms, 24 k-points, bands at 5 k-points, spin-polarised): 40 s on 16 vCPUs (AMD EPYC)."]}}